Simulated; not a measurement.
{"formula": "CsRbCuF4", "space_group": "Cmcm", "property": "electric field gradients and quadrupole couplings", "method": {"name": "r²SCAN+U (U = 3 eV on Cu)", "program": "dft", "known_error": "In our tests on 74 crystals, none a known magnet or with a U, 83 quadrupole couplings lay typically 10% from the measured ones, but small ones can be far off, and in four salts with nearly degenerate d orbitals Fe's Mössbauer splittings were mostly 1.6 to 3 times too large."}, "notes": ["The gradients are for atoms at rest. Vzz is the tensor's principal value of largest size. A coupling is the size of eQVzz/h, for the isotope's tabulated quadrupole moment Q (Stone, IAEA, INDC(NDS)-0833, 2021). A site's number counts its element's sites in the structure's order.", "The gradients are those of the magnetic state, whose order, uneven filling of the orbitals or slight distortion can give a site a gradient or an asymmetry that the structure's symmetry forbids. Where it makes a site's atoms differ, the largest is given. An NQR line leaves out the hyperfine field of that order, which would split it.", "The remaining notes are on the crystal's structure and ground state.", "In our tests on five chlorides and bromides, the gap in r²SCAN with a U was up to 1.5 eV too narrow. We have tested no fluoride, whose gap may be several eV too narrow.", "r²SCAN+U can choose the wrong magnetic order, or give one to a crystal that really has none."], "caution": "The crystal's structure or ground state is in some doubt; see the notes after the results.", "values": {"sites": {"Cs": {"Vzz_1e21_V_per_m2": -0.53, "asymmetry": 0.64, "isotope": "133Cs", "quadrupole_coupling_size_MHz": 0.044, "highest_NQR_line_MHz": 0.009}, "Rb": {"Vzz_1e21_V_per_m2": 0.94, "asymmetry": 0.08, "isotope": "87Rb", "quadrupole_coupling_size_MHz": 3.03, "highest_NQR_line_MHz": 1.51}, "Cu": {"Vzz_1e21_V_per_m2": 26.2, "asymmetry": 0.0, "Vzz_axis": "along b (towards a neighbouring F)", "isotope": "63Cu", "quadrupole_coupling_size_MHz": 139, "highest_NQR_line_MHz": 69.7}, "F1": {"Vzz_1e21_V_per_m2": 9.19, "asymmetry": 0.12}, "F2": {"Vzz_1e21_V_per_m2": 8.87, "asymmetry": 0.12}, "F3": {"Vzz_1e21_V_per_m2": 8.44, "asymmetry": 0.1}}}, "structure": {"cell": {"a": 6.039, "b": 13.789, "c": 6.043}, "sites": [["Cs", "4c", 0, 0.1001, 0.25], ["Rb", "4c", 0, 0.386, 0.25], ["Cu", "4c", 0, 0.7476, 0.25], ["F", "4c", 0, 0.6094, 0.25], ["F", "4c", 0, 0.8846, 0.25], ["F", "8d", 0.25, 0.25, 0]], "relaxed_in": "r²SCAN+U (U = 3 eV on Cu)", "starting_structure": "a calculated one from the Alexandria database"}, "ground_state": {"method": "r²SCAN+U", "program": "dft", "energy_above_hull_meV_per_atom": 24, "magnetic_order": "antiferromagnetic"}, "notes_on_the_results": {"notes": ["By Löwdin's projections, Cu's d orbitals hold 9.16 electrons, and dxy + dx²−y² − (dxz + dyz)/2 − dz² is +0.80, with z along the axis of Vzz. These counts move charge from anions to cations, so they compare only between sites with like neighbours, and to about 0.03 electron. A positive imbalance makes Vzz more positive, but uneven p orbitals, which aren't counted, often outweigh it.", "The remaining notes are on the crystal's structure and ground state.", "The electrons with a U may settle in several states, and this is the lowest that a search found in this cell."]}, "run_times": {"this_property": ["r²SCAN+U single point with electric field gradients (14 atoms, 144 k-points, spin-polarised): 20 s on 16 vCPUs (Intel Xeon).", "r²SCAN+U single point (14 atoms, 144 k-points, spin-polarised): 60 s on 16 vCPUs (Intel Xeon).", "Together these used 21 vCPU-minutes."]}}